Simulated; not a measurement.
{"material": "amorphous SiO₂/largely crystalline HfO₂ with an oxide layer of 75% Ta and 25% Gd", "family": "dipole layers between amorphous silica and largely crystalline hafnia", "design": {"dopant": "Gd", "codopant": "Ta", "share": 75}, "added_cations_1e14_per_cm2": {"Gd": 1.81, "Ta": 5.44}, "method": "Learned potentials made this structure. NEP89 quenched the two films, and PET-MAD relaxed them, and then, with every mass set to 25 u, melted the middle of the stack at 5000 K, held it at 3200 K for 4.5 ps, cooled it to 1400 K in 9 ps and then to 100 K, and relaxed it. r²SCAN in VASP at 420 eV (PAW, Γ point, dipole correction) then relaxed it for up to 12 steps, towards 0.12 eV/Å. Atoms tagged 0 stayed where the potentials put them, and those tagged 2 moved as one body. A threshold shift is the vacuum step of a blank, which is the same stack with a layer of HfO₂, less this stack's. The learned potential is poor for open 4f shells, so it melted Y in place of Gd, and only the DFT relaxation tells the two apart. There Gd is trivalent, with its 4f electrons held in the core, so their levels are left out of the gap. Our DFT code has no PAW file of Eu, Gd or Yb with 4f in the core, so VASP calculated these cells. The undoped ones are our DFT code's.", "check_against_measurements": "This method missed its check: for six elements, differences between mean shifts were 0.32 V off, where 0.25 was allowed and predicting no change gives 0.44. That supports a large change's direction, and not its size. The other quantities are unchecked. Measured with Gd alone, in other stacks: about −0.35 V from a cap of unknown dose, though +0.11 V without the gate's silicon overlayer (Caraveo-Frescas et al., Applied Physics Letters, 2012).", "limits": "There is no silicon channel, gate metal or fixed charge, and the layer was put at the interface by hand. The potentials have no explicit long-range electrostatics. PET-MAD's energies favour large dipoles more than r²SCAN's do, so it probably exaggerates differences between layers. The slab's free faces can set its gap. The melt's height is fixed by an assumed volume for each oxide, which the added thickness mostly repeats.", "note": "This is one small glass. Its step scatters from glass to glass by 0.6 to 1.2 V, depending on the layer, so only the mean of many is a prediction. A state's shares are of its weight inside VASP's PAW spheres, and another division would give other shares.", "zero_of_the_shifts": "The blank only adds HfO₂ to HfO₂, which should shift nothing, yet its vacuum step lies 0.26 ± 0.05 V from that of the stack with no layer, for an unknown cause. So the zero of these shifts is unsure by about that much, and those from the blank were mostly more negative than the measured ones. This layer's mean shift is negative from the blank and positive from the stack with no layer, so the calculation doesn't show which way it moves a threshold.", "threshold_shift_of_all_cells_V": {"mean": -0.2, "standard_error": 0.069, "cells": 125, "mean_from_the_stack_with_no_layer": 0.067}, "r2SCAN": {"vacuum_step_hafnia_less_silica_eV": -2.643, "slab_gap_eV": 3.108, "highest_filled_state_shares": {"Si": 0.0, "O": 0.96, "Hf": 0.0, "Ta": 0.0, "Gd": 0.03}, "lowest_empty_state_shares": {"Si": 0.01, "O": 0.14, "Hf": 0.19, "Ta": 0.66, "Gd": 0.0}, "threshold_shift_V": 0.777, "largest_force_left_eV_per_angstrom": 0.187, "dopants": {"Gd": {"effective_coordination_number": 6.05, "oxygen_bond_angstrom": 2.309, "share_of_its_oxygens_on_Si": 0.36, "share_of_its_oxygens_on_Hf": 0.45}, "Ta": {"effective_coordination_number": 4.69, "oxygen_bond_angstrom": 1.923, "share_of_its_oxygens_on_Si": 0.28, "share_of_its_oxygens_on_Hf": 0.66}}, "Si_O_Si_bridges": 41, "oxygens_on_one_Si": 14, "O_O_bonds": 0}, "structure_from_the_learned_potentials": {"cell_angstrom": [10.5, 10.5, 30.0], "elements": "Si O O O O Si O Si O O O O O O O O Si O O O O Si Si O Si Si Si Si O O O O O O O O O Si O O O Si Si O O O Si O Si Si Si Si O O Si O O O O O O O Si Si O O Si Si O Si O O O O O O O Hf O O O O O O Hf Hf Hf Hf Hf Hf Hf O O Hf Hf Hf Hf Hf Hf Hf Hf Hf Hf O O O O O Hf O O O Hf O O Hf O O O O O O O O O O O O O Hf O O Hf O O O O O Hf O O O O O O O O O Ta O O Ta Ta O O O O O O O O O O Gd Ta O Ta Ta O Gd", "tags": "00000110011001011111111110001000100000011011111001110100100101001111111022111212111212111222212111111221221221112122111222122212221122221112211211111111111111111111111111", "positions_angstrom": [[9.438, 1.567, 7.502], [3.667, 6.087, 7.661], [10.252, 8.343, 5.881], [7.912, 2.169, 7.655], [0.241, 3.894, 8.783], [2.32, 8.452, 13.22], [6.398, 10.142, 16.207], [0.986, 3.529, 7.41], [6.335, 0.138, 7.416], [5.673, 5.094, 12.165], [6.89, 10.369, 11.051], [3.45, 8.221, 9.185], [4.907, 9.695, 5.524], [1.048, 2.452, 10.96], [9.073, 8.654, 8.381], [1.847, 3.904, 12.924], [0.975, 9.537, 10.832], [8.042, 9.238, 13.129], [10.317, 5.561, 11.48], [1.64, 8.67, 17.133], [3.879, 6.358, 18.908], [6.172, 6.251, 11.099], [5.042, 0.488, 15.848], [2.176, 8.97, 11.728], [9.11, 5.18, 10.378], [6.342, 1.71, 7.772], [2.511, 9.424, 8.594], [1.383, 8.343, 6.085], [3.428, 4.518, 15.81], [2.467, 2.821, 7.532], [5.47, 8.047, 7.465], [5.261, 2.635, 6.955], [5.465, 3.705, 14.357], [9.355, 0.16, 6.721], [1.267, 4.969, 6.736], [10.402, 2.577, 6.646], [9.43, 6.233, 9.121], [3.481, 10.419, 5.936], [10.253, 1.352, 8.896], [1.796, 10.335, 9.674], [5.335, 6.428, 9.68], [2.72, 5.62, 6.415], [3.872, 0.423, 13.103], [9.099, 3.525, 10.429], [5.916, 1.717, 9.406], [6.2, 7.737, 11.781], [1.346, 2.357, 12.56], [7.583, 8.795, 6.136], [6.082, 9.27, 6.601], [5.923, 1.183, 10.974], [7.361, 8.932, 11.739], [9.461, 7.785, 9.628], [2.229, 6.995, 5.651], [10.446, 10.422, 11.618], [9.071, 9.065, 6.792], [2.196, 9.582, 5.366], [8.465, 4.188, 16.14], [1.453, 8.596, 7.691], [3.56, 4.339, 5.748], [8.408, 8.195, 10.742], [3.37, 10.364, 7.577], [0.416, 8.152, 10.19], [4.518, 7.212, 8.474], [3.714, 2.834, 6.435], [1.438, 5.911, 17.455], [7.63, 5.604, 10.79], [5.07, 4.539, 15.694], [6.348, 3.783, 12.939], [2.492, 1.316, 13.027], [10.403, 2.7, 9.86], [3.559, 9.402, 13.676], [3.457, 1.497, 5.505], [0.208, 9.853, 22.607], [3.712, 2.079, 22.816], [8.856, 6.851, 17.254], [5.532, 0.566, 21.002], [9.086, 1.61, 17.247], [7.211, 0.607, 24.196], [3.914, 1.33, 19.167], [7.206, 9.852, 22.609], [8.447, 1.171, 14.88], [5.441, 3.596, 20.374], [2.092, 2.146, 17.279], [5.458, 7.013, 24.627], [7.249, 4.981, 20.493], [3.71, 0.605, 24.195], [9.184, 3.02, 14.742], [7.313, 10.435, 20.489], [2.1, 7.555, 18.872], [1.959, 8.444, 23.092], [8.96, 3.197, 23.112], [8.957, 4.571, 24.581], [1.96, 1.757, 24.631], [8.642, 7.837, 19.032], [5.459, 8.443, 23.092], [0.29, 9.89, 20.42], [1.997, 2.147, 19.402], [8.909, 2.423, 18.995], [7.388, 5.412, 17.084], [3.638, 4.914, 20.416], [3.774, 10.214, 20.572], [7.208, 5.863, 24.206], [3.708, 5.864, 24.206], [3.852, 8.829, 18.962], [8.958, 7.012, 24.627], [5.458, 9.818, 24.559], [7.68, 4.051, 18.749], [1.957, 4.571, 24.58], [5.46, 3.195, 23.112], [5.416, 6.057, 20.88], [0.968, 8.564, 14.097], [1.996, 3.522, 21.001], [0.208, 5.863, 24.205], [7.907, 3.805, 13.421], [3.707, 4.603, 22.627], [0.21, 0.607, 24.195], [5.102, 8.559, 21.104], [0.603, 3.699, 15.723], [2.032, 8.707, 20.832], [0.208, 4.605, 22.625], [5.459, 4.572, 24.58], [7.209, 4.605, 22.626], [1.974, 0.765, 20.886], [0.209, 2.082, 22.816], [8.962, 9.816, 24.56], [1.958, 7.013, 24.625], [5.943, 5.908, 15.759], [3.709, 7.327, 22.81], [0.208, 7.326, 22.808], [8.959, 8.442, 23.092], [9.052, 6.081, 20.309], [8.89, 3.577, 20.979], [1.961, 3.196, 23.112], [8.96, 1.755, 24.634], [7.209, 7.326, 22.809], [7.211, 2.081, 22.817], [9.189, 0.919, 20.344], [3.295, 3.764, 18.749], [0.152, 4.826, 20.562], [5.462, 1.756, 24.634], [1.96, 9.818, 24.56], [5.582, 4.078, 17.26], [8.893, 8.898, 20.933], [3.704, 9.852, 22.607], [8.707, 9.705, 18.183], [9.222, 9.156, 15.644], [1.784, 5.98, 20.292], [0.16, 8.157, 19.223], [8.269, 10.485, 16.493], [5.189, 1.748, 16.857], [0.083, 5.862, 14.337], [1.915, 4.114, 16.866], [1.837, 0.124, 16.863], [4.892, 0.917, 14.289], [0.778, 0.411, 15.491], [3.632, 10.348, 16.316], [2.527, 6.807, 13.066], [0.281, 3.444, 19.005], [4.522, 0.593, 11.628], [10.476, 2.142, 13.366], [6.899, 1.559, 19.031], [6.87, 6.457, 18.922], [6.748, 8.871, 19.285], [0.14, 7.455, 15.944], [5.312, 2.554, 18.57], [0.988, 0.367, 18.67], [5.3, 7.549, 19.563], [1.08, 5.598, 12.871], [6.211, 2.476, 11.952], [9.845, 10.277, 13.667]]}, "structure_after_r2SCAN": {"cell_angstrom": [10.5, 10.5, 30.0], "elements": "Si O O O O Si O Si O O O O O O O O Si O O O O Si Si O Si Si Si Si O O O O O O O O O Si O O O Si Si O O O Si O Si Si Si Si O O Si O O O O O O O Si Si O O Si Si O Si O O O O O O O Hf O O O O O O Hf Hf Hf Hf Hf Hf Hf O O Hf Hf Hf Hf Hf Hf Hf Hf Hf Hf O O O O O Hf O O O Hf O O Hf O O O O O O O O O O O O O Hf O O Hf O O O O O Hf O O O O O O O O O Ta O O Ta Ta O O O O O O O O O O Gd Ta O Ta Ta O Gd", "tags": "00000110011001011111111110001000100000011011111001110100100101001111111022111212111212111222212111111221221221112122111222122212221122221112211211111111111111111111111111", "positions_angstrom": [[9.438, 1.567, 7.502], [3.667, 6.087, 7.661], [10.252, 8.343, 5.881], [7.912, 2.169, 7.655], [0.241, 3.894, 8.783], [2.172, 8.577, 13.229], [6.108, 10.256, 16.16], [0.986, 3.529, 7.41], [6.335, 0.138, 7.416], [5.541, 5.092, 12.092], [6.738, 10.36, 11.087], [3.45, 8.221, 9.185], [4.907, 9.695, 5.524], [0.966, 2.514, 10.993], [9.073, 8.654, 8.381], [1.767, 3.976, 12.975], [0.839, 9.643, 10.785], [7.948, 9.192, 13.11], [10.234, 5.55, 11.465], [1.29, 8.847, 17.102], [3.443, 6.569, 18.868], [6.113, 6.245, 11.074], [4.76, 0.61, 15.81], [2.014, 9.219, 11.788], [9.048, 5.174, 10.35], [6.342, 1.71, 7.772], [2.511, 9.424, 8.594], [1.383, 8.343, 6.085], [3.123, 4.692, 15.679], [2.467, 2.821, 7.532], [5.47, 8.047, 7.465], [5.261, 2.635, 6.955], [5.223, 3.788, 14.303], [9.355, 0.16, 6.721], [1.267, 4.969, 6.736], [10.402, 2.577, 6.646], [9.43, 6.233, 9.121], [3.481, 10.419, 5.936], [10.253, 1.352, 8.896], [1.737, 10.345, 9.628], [5.326, 6.417, 9.65], [2.72, 5.62, 6.415], [3.699, 0.494, 13.067], [9.027, 3.522, 10.376], [5.879, 1.716, 9.402], [6.112, 7.717, 11.776], [1.202, 2.463, 12.598], [7.583, 8.795, 6.136], [6.082, 9.27, 6.601], [5.802, 1.193, 10.964], [7.253, 8.916, 11.714], [9.409, 7.786, 9.638], [2.229, 6.995, 5.651], [10.247, 10.533, 11.49], [9.071, 9.065, 6.792], [2.196, 9.582, 5.366], [8.15, 4.364, 16.07], [1.453, 8.596, 7.691], [3.56, 4.339, 5.748], [8.294, 8.204, 10.692], [3.37, 10.364, 7.577], [0.338, 8.179, 10.265], [4.518, 7.212, 8.474], [3.714, 2.834, 6.435], [1.104, 6.081, 17.406], [7.582, 5.61, 10.799], [4.768, 4.674, 15.58], [6.169, 3.803, 12.91], [2.3, 1.362, 13.047], [10.355, 2.709, 9.849], [3.451, 9.474, 13.687], [3.457, 1.497, 5.505], [-0.226, 10.094, 22.513], [3.279, 2.32, 22.721], [8.477, 7.029, 17.218], [5.131, 0.727, 20.891], [8.714, 1.839, 17.166], [6.777, 0.847, 24.102], [3.501, 1.562, 19.127], [6.773, 10.093, 22.515], [8.181, 1.276, 14.795], [5.027, 3.82, 20.298], [1.773, 2.327, 17.236], [5.025, 7.254, 24.533], [6.837, 5.185, 20.4], [3.277, 0.846, 24.101], [8.953, 3.114, 14.765], [6.927, 10.631, 20.392], [1.688, 7.776, 18.836], [1.526, 8.685, 22.998], [8.526, 3.438, 23.017], [8.524, 4.812, 24.487], [1.527, 1.997, 24.537], [8.242, 8.028, 18.957], [5.026, 8.684, 22.997], [-0.14, 10.11, 20.329], [1.581, 2.349, 19.338], [8.511, 2.615, 18.927], [7.058, 5.57, 17.009], [3.206, 5.132, 20.341], [3.358, 10.429, 20.492], [6.775, 6.104, 24.112], [3.275, 6.104, 24.112], [3.43, 9.054, 18.89], [8.525, 7.253, 24.533], [5.024, 10.058, 24.464], [7.296, 4.244, 18.673], [1.524, 4.812, 24.486], [5.027, 3.436, 23.018], [5.006, 6.262, 20.809], [0.823, 8.707, 14.116], [1.588, 3.739, 20.924], [-0.225, 6.103, 24.111], [7.711, 3.863, 13.423], [3.274, 4.844, 22.532], [-0.224, 0.847, 24.101], [4.65, 8.758, 21.024], [0.282, 3.851, 15.718], [1.612, 8.928, 20.757], [-0.225, 4.845, 22.531], [5.025, 4.812, 24.486], [6.776, 4.846, 22.531], [1.553, 0.979, 20.814], [-0.224, 2.322, 22.722], [8.528, 10.057, 24.466], [1.524, 7.253, 24.531], [5.639, 6.041, 15.651], [3.276, 7.568, 22.716], [-0.225, 7.567, 22.714], [8.526, 8.683, 22.998], [8.645, 6.277, 20.22], [8.461, 3.794, 20.903], [1.528, 3.436, 23.018], [8.527, 1.996, 24.539], [6.775, 7.567, 22.715], [6.778, 2.322, 22.723], [8.812, 1.129, 20.284], [2.87, 3.992, 18.673], [-0.266, 5.025, 20.481], [5.029, 1.996, 24.54], [1.527, 10.059, 24.466], [5.217, 4.235, 17.177], [8.477, 9.109, 20.864], [3.271, 10.092, 22.513], [8.31, 9.943, 18.198], [8.982, 9.318, 15.655], [1.352, 6.18, 20.221], [-0.253, 8.359, 19.16], [7.976, 10.649, 16.42], [4.899, 1.864, 16.837], [-0.037, 5.967, 14.267], [1.642, 4.302, 16.806], [1.529, 0.294, 16.83], [4.682, 1.053, 14.259], [0.46, 0.617, 15.472], [3.327, 10.509, 16.264], [2.389, 6.953, 13.004], [-0.135, 3.617, 18.971], [4.365, 0.651, 11.6], [10.299, 2.3, 13.381], [6.536, 1.778, 19.023], [6.462, 6.641, 18.841], [6.351, 9.057, 19.238], [-0.17, 7.544, 15.877], [4.935, 2.741, 18.507], [0.616, 0.556, 18.604], [4.89, 7.746, 19.49], [0.997, 5.672, 12.832], [6.081, 2.477, 11.957], [9.669, 10.392, 13.582]]}, "run_times": ["melt and quench of 2 cells with the learned potential PET-MAD, 64 runs (170 atoms): 2,797 to 6,468 s each on 4 vCPUs (AMD EPYC, Intel Xeon).", "r²SCAN relaxation in VASP, 127 runs (170 atoms): 1,144 to 11,300 s each on 16 vCPUs (AMD EPYC, Intel Xeon).", "HSE06 single point in VASP, 4 runs (170 atoms): 1,618 to 2,633 s each on 16 vCPUs (AMD EPYC)."]}